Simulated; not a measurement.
{"formula": "Al2CrS4", "space_group": "I-4", "property": "surface energy and band edges", "of": {"face": "(0 0 1)", "terminations": ["half a plane of Al, with 2 S at 1.18 Å beneath it as cut", "half a plane of Al, with 2 S at 1.18 Å beneath it as cut"]}, "method": {"name": "r²SCAN on a slab, with HSE06 for the band edges that are marked so", "program": "dft"}, "notes": ["The cut leaves half of one plane on each side, and a face that ends in a whole plane can have very different values.", "The cut breaks 6.2 Al–S (2.26 Å) bonds per nm², for the two new faces together.", "The slab's two sides end in the same planes, but their atoms may lie differently, so its energy and stress are their means, and any pair of numbers has one for each.", "The slab is bare and stoichiometric. A learned potential (PET-OMat) chose its cut and starting positions, from which r²SCAN relaxed it, with its middle held.", "The remaining notes are on the crystal's structure and ground state.", "r²SCAN can choose the wrong magnetic order, or give one to a crystal that really has none."], "caution": "Some of these results are doubtful; see the notes after them.", "structure": {"cell": {"a": 5.701, "c": 9.43}, "sites": [["Al", "2a", 0, 0, 0], ["Al", "2c", 0, 0.5, 0.25], ["Cr", "2b", 0, 0, 0.5], ["S", "8g", 0.2265, 0.2494, 0.1253]], "relaxed_in": "r²SCAN", "starting_structure": "a calculated one from the Alexandria database", "slab": {"atoms": 140, "thickness_A": 23.6, "surface_cell": {"a": 11.4, "b": 11.4, "gamma": 90.0}}}, "values": {"mean_surface_energy_J_per_m2": null, "ionisation_energy_eV": null, "electron_affinity_eV": null}, "ground_state": {"method": "r²SCAN", "program": "dft", "energy_above_hull_meV_per_atom": 64, "magnetic_order": "antiferromagnetic"}, "notes_on_the_results": {"notes": ["The slab, or the cell that it's set against, may not have kept the crystal's state of spins and orbitals, since the slab has under a quarter of that cell's gap. So its figures are unreliable, and none is given as a value.", "The remaining notes are on the crystal's structure and ground state.", "Another structure of this formula, one from the Materials Project in space group Imma, lies 31 meV per atom below the crystal.", "Without a U, the gap in r²SCAN of a compound with moments on an open d shell can be several times too narrow."], "on_the_method": {"known_error": "None applies, since it gives no value."}}, "run_times": {"this_property": ["The learned potential PET-OMat, first guess at the structure, which DFT may not use (14 atoms): 8 s on 4 vCPUs (Intel Xeon).", "The learned potential PET-OMat, screening and relaxations of candidate slabs, 4 runs (at most 96 atoms): from 84 s (1 face) to 6.5 min (13 faces) on 16 vCPUs, summing to 11 min.", "r²SCAN single point, 25 runs (spin-polarised): from 21 s (14 atoms, 100 k-points) to 21 min (70 atoms, 54 k-points, cell with vacuum) on 16 vCPUs, summing to 1.8 h.", "r²SCAN single point, 2 runs (140 atoms, 30 k-points, spin-polarised, cell with vacuum): 8.0 to 8.9 min each on 32 vCPUs (AMD EPYC).", "r²SCAN relaxation in a fixed cell, 7 runs (spin-polarised, cell with vacuum): from 92 s (84 atoms, 4 k-points, 7 steps) to 22 min (84 atoms, 6 k-points, 14 steps) on 16 vCPUs, summing to 67 min.", "r²SCAN relaxation in a fixed cell (140 atoms, 12 k-points, spin-polarised, cell with vacuum, 18 steps): 14 min on 32 vCPUs (AMD EPYC).", "r²SCAN single point with band energies, 3 runs (spin-polarised): from 14 s (14 atoms, 75 k-points, bands at 1 k-point) to 11 min (70 atoms, 45 k-points, bands at 17 k-points, cell with vacuum) on 16 vCPUs (Intel Xeon), summing to 20 min.", "r²SCAN single point with band energies (14 atoms, 24 k-points, bands at 1 k-point, spin-polarised): 9 s on 4 vCPUs (AMD EPYC).", "r²SCAN single point with band energies (140 atoms, 30 k-points, bands at 14 k-points, spin-polarised, cell with vacuum): 8.6 min on 32 vCPUs (AMD EPYC).", "HSE06 single point with band energies (14 atoms, 24 k-points, bands at 5 k-points, spin-polarised): 50 s on 16 vCPUs (Intel Xeon).", "HSE06 single point (84 atoms, 4 k-points, spin-polarised, cell with vacuum): 5.9 min on 16 vCPUs (AMD EPYC).", "Together these used 78 vCPU-hours.", "These runs were for 6 cuts of its faces together."]}}